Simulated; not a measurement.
{"formula": "Y4NiAg3", "space_group": "P4/mmm", "property": "electric field gradients and quadrupole couplings", "method": {"name": "r²SCAN", "program": "our DFT code", "known_error": "In our tests on 74 crystals, 83 quadrupole couplings of various elements lay typically 10% from the measured ones, and within 25% four times in five, though small ones can be far off."}, "notes": ["The gradients are for atoms at rest. Vzz is the tensor's principal value of largest size. A coupling is the size of eQVzz/h, for the isotope's tabulated quadrupole moment Q (Stone, IAEA, INDC(NDS)-0833, 2021). A site's number counts its element's sites in the structure's order.", "The gradient at Ni is less sure than the known error says. In our repeats of gradients over 0.3 × 10²¹ V/m² that passed our other checks, our DFT code's and VASP's sizes differed by over a quarter at 17 of 48 sites of Ni and 12 of 44 of Ir, against 4% of all others."], "caution": "Some of these results are doubtful; see the notes after them.", "values": {"sites": {"Y1": {"Vzz_1e21_V_per_m2": 1.28, "asymmetry": 0.0}, "Y2": {"Vzz_1e21_V_per_m2": -1.31, "asymmetry": 0.0}, "Ni": {"Vzz_1e21_V_per_m2": 0.47, "asymmetry": 0.0, "Vzz_axis": "along c", "isotope": "61Ni", "quadrupole_coupling_size_MHz": 1.86, "highest_NQR_line_MHz": 0.93}, "Ag1": {"Vzz_1e21_V_per_m2": null}, "Ag2": {"Vzz_1e21_V_per_m2": -0.68, "asymmetry": 0.0}}}, "structure": {"cell": {"a": 3.535, "c": 14.474}, "sites": [["Y", "2g", 0, 0, 0.1116], ["Y", "2g", 0, 0, 0.3712], ["Ni", "1c", 0.5, 0.5, 0], ["Ag", "1d", 0.5, 0.5, 0.5], ["Ag", "2h", 0.5, 0.5, 0.2428]], "relaxed_in": "r²SCAN", "starting_structure": "a calculated one from the Alexandria database"}, "ground_state": {"method": "r²SCAN", "program": "our DFT code", "energy_above_hull_meV_per_atom": 26, "magnetic_order": "none"}, "notes_on_the_results": {"notes": ["In 10²¹ V/m², Vzz comes out as −0.19 (asymmetry 0.00) at Ag1. That isn't given as a value, since it changes much with the k-points.", "At Ni, a coarser mesh of k-points changes the gradient by 12%.", "By Löwdin's projections, Ni's d orbitals hold 8.89 electrons, and dxy + dx²−y² − (dxz + dyz)/2 − dz² is 0.00, with z along the axis of Vzz. These counts move charge from anions to cations, so they compare only between sites with like neighbours, and to about 0.03 electron. A positive imbalance makes Vzz more positive, but uneven p orbitals, which aren't counted, often outweigh it.", "At Y1, Y2 and Ag2, a coarser mesh of k-points may change the gradient by up to a quarter, or by 0.04 × 10²¹ V/m² where it is small."]}, "run_times": {"this_property": ["Our DFT code, r²SCAN single point with electric field gradients (8 atoms, 2,312 k-points): 20 s on 16 vCPUs (AMD EPYC).", "Our DFT code, r²SCAN single point with electric field gradients (8 atoms, 972 k-points): 23 s on 4 vCPUs (AMD EPYC).", "Our DFT code, r²SCAN single point (8 atoms, 484 k-points): 17 s on 4 vCPUs (AMD EPYC).", "Together these used 8.0 vCPU-minutes."]}}